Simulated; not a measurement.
{"material": "amorphous Hf₀.₈La₀.₂O₁.₉ on GaN", "family": "amorphous insulators on GaN and silicon carbide", "design": {"channel": "GaN", "host": "Hf", "guest": "La", "share": 0.2, "nitrogen": 0}, "what": "one periodic stack of amorphous Hf₀.₈La₀.₂O₁.₉ and GaN(0001), with two interfaces", "formula": "Ga120Hf32La8H18N120O85", "method": "Quenched from the melt with the learned potential PET-MAD, and partly relaxed in r²SCAN with the channel's inner planes held. The barriers use this stack's line-up, HSE06 edges for the channel, and dielectric-dependent PBE0 edges for the vibrating glass. The channel is two mirrored halves, whose backs are capped with hydrogen and face each other across a gap.", "check_against_measurements": {"summary": "Barriers for holes were compared with 18 photoemission values from three groups, mostly of simple oxides on GaN. A change of insulator within one group's values was 0.63 eV off, against 1.03 eV for predicting no change, but among the metal oxides alone it was hardly better than predicting no change. Barriers for electrons failed the same check (1.6 eV off, no better than no change), and oxynitrides, the interface's own dipole and the other properties are unchecked.", "properties": {"barrier for holes": {"bar": "missed, with an error in a change of 0.63 eV, where 0.5 was allowed and predicting no change gives 1.03", "least_change_taken_as_resolved": "0.65 eV"}}, "failed": {"barrier for electrons": "an error in a change of 1.63 eV, against a bar of 0.50 and 1.60 for predicting no change"}}, "known_limit": "Against 12 measured cases on GaN and SiC, ten of this method's conduction edges were within about 0.8 eV, as often high as low. MgO's was about 3 eV too low, and that of an oxide of Al and Ti 1.5 eV too high. So a change in the barrier for electrons between insulators was no better than predicting none.", "caveats": ["By our own rule, a cell is partly crystallised if its cations' strongest Bragg peak is over half a perfect crystal's. Glassy ones have 0.15 to 0.4 of it, and some lie between.", "The hybrid's gaps of these glasses can miss those of real films by about 2 eV either way. Silica's is 9.9 eV against a measured 8.9 (Afanas'ev and Stesmans, 2000), and MgO's barriers on GaN are 2.3 eV for holes and 0.1 for electrons, against a measured 1.2 and 2.8 (Supardan and colleagues, 2019)."], "against_photoemission": "This very pair wasn't compared. In the check's HfO₂ on GaN, the barrier for holes is 0.31 eV above the median of 2 series of measurements (whose values span 1.3 eV). This design may miss by another amount.", "quench_ps": 13.8, "partly_crystallised": false, "strongest_bragg_peak_of_the_cations": 0.348, "barriers_ev": {"electrons": 1.448, "holes": 1.619}, "r2scan_gap_at_one_k_point_ev": 2.236, "largest_force_left_ev_angstrom": 0.09, "structure_from_learned_potential": {"lattice_angstrom": [[9.567, 5.524, 0.0], [-9.567, 5.524, 0.0], [0.0, 0.0, 47.083]], "sites_fractional": [["Ga", 0.0054, 0.5023, 0.5966], ["Ga", 0.1674, 0.8354, 0.5949], ["Ga", 0.0021, 0.0046, 0.5964], ["Ga", 0.1705, 0.3385, 0.596], ["Ga", 0.3378, 0.6715, 0.5943], ["Ga", 0.336, 0.1696, 0.5952], ["Ga", 0.4963, 0.4972, 0.5953], ["Ga", 0.6676, 0.8338, 0.5987], ["Ga", 0.5054, 0.0026, 0.596], ["Ga", 0.671, 0.3386, 0.5948], ["Ga", 0.8348, 0.6684, 0.5957], ["Ga", 0.8345, 0.1673, 0.5971], ["N", 0.1682, 0.6697, 0.5818], ["N", 0.3368, 0.0009, 0.5825], ["N", 0.1693, 0.1709, 0.5826], ["N", 0.3329, 0.5017, 0.5813], ["N", 0.506, 0.8379, 0.5823], ["N", 0.5012, 0.3335, 0.5813], ["N", 0.6667, 0.6679, 0.5834], ["N", 0.8339, 0.0001, 0.5833], ["N", 0.6712, 0.1699, 0.5823], ["N", 0.8396, 0.504, 0.5823], ["N", 0.0001, 0.8376, 0.5823], ["N", 0.0004, 0.3339, 0.583], ["Ga", 0.1666, 0.6668, 0.5406], ["Ga", 0.3342, 0.0001, 0.5409], ["Ga", 0.167, 0.1673, 0.5409], ["Ga", 0.3331, 0.4998, 0.5404], ["Ga", 0.5016, 0.8343, 0.541], ["Ga", 0.5001, 0.3333, 0.5404], ["Ga", 0.6666, 0.6674, 0.5415], ["Ga", 0.8329, 0.9996, 0.5415], ["Ga", 0.6676, 0.167, 0.5409], ["Ga", 0.8345, 0.5006, 0.5409], ["Ga", 0.9997, 0.834, 0.5408], ["Ga", 0.9997, 0.3332, 0.5412], ["N", 0.0, 0.5, 0.5272], ["N", 0.1667, 0.8333, 0.5272], ["N", 0.0, 0.0, 0.5272], ["N", 0.1667, 0.3333, 0.5272], ["N", 0.3333, 0.6667, 0.5272], ["N", 0.3333, 0.1667, 0.5272], ["N", 0.5, 0.5, 0.5272], ["N", 0.6667, 0.8333, 0.5272], ["N", 0.5, 0.0, 0.5272], ["N", 0.6667, 0.3333, 0.5272], ["N", 0.8333, 0.6667, 0.5272], ["N", 0.8333, 0.1667, 0.5272], ["Ga", 0.0, 0.5, 0.4856], ["Ga", 0.1667, 0.8333, 0.4856], ["Ga", 0.0, 0.0, 0.4856], ["Ga", 0.1667, 0.3333, 0.4856], ["Ga", 0.3333, 0.6667, 0.4856], ["Ga", 0.3333, 0.1667, 0.4856], ["Ga", 0.5, 0.5, 0.4856], ["Ga", 0.6667, 0.8333, 0.4856], ["Ga", 0.5, 0.0, 0.4856], ["Ga", 0.6667, 0.3333, 0.4856], ["Ga", 0.8333, 0.6667, 0.4856], ["Ga", 0.8333, 0.1667, 0.4856], ["N", 0.1667, 0.6667, 0.472], ["N", 0.3333, 1.0, 0.472], ["N", 0.1667, 0.1667, 0.472], ["N", 0.3333, 0.5, 0.472], ["N", 0.5, 0.8333, 0.472], ["N", 0.5, 0.3333, 0.472], ["N", 0.6667, 0.6667, 0.472], ["N", 0.8333, 1.0, 0.472], ["N", 0.6667, 0.1667, 0.472], ["N", 0.8333, 0.5, 0.472], ["N", 0.0, 0.8333, 0.472], ["N", 1.0, 0.3333, 0.472], ["Ga", 0.1667, 0.6667, 0.4304], ["Ga", 0.3333, 1.0, 0.4304], ["Ga", 0.1667, 0.1667, 0.4304], ["Ga", 0.3333, 0.5, 0.4304], ["Ga", 0.5, 0.8333, 0.4304], ["Ga", 0.5, 0.3333, 0.4304], ["Ga", 0.6667, 0.6667, 0.4304], ["Ga", 0.8333, 1.0, 0.4304], ["Ga", 0.6667, 0.1667, 0.4304], ["Ga", 0.8333, 0.5, 0.4304], ["Ga", 0.0, 0.8333, 0.4304], ["Ga", 1.0, 0.3333, 0.4304], ["N", 0.0, 0.5, 0.4168], ["N", 0.1667, 0.8333, 0.4168], ["N", 0.0, 0.0, 0.4168], ["N", 0.1667, 0.3333, 0.4168], ["N", 0.3333, 0.6667, 0.4168], ["N", 0.3333, 0.1667, 0.4168], ["N", 0.5, 0.5, 0.4168], ["N", 0.6667, 0.8333, 0.4168], ["N", 0.5, 0.0, 0.4168], ["N", 0.6667, 0.3333, 0.4168], ["N", 0.8333, 0.6667, 0.4168], ["N", 0.8333, 0.1667, 0.4168], ["Ga", 0.0, 0.5, 0.3753], ["Ga", 0.1667, 0.8333, 0.3753], ["Ga", 0.0, 0.0, 0.3753], ["Ga", 0.1667, 0.3333, 0.3753], ["Ga", 0.3333, 0.6667, 0.3753], ["Ga", 0.3333, 0.1667, 0.3753], ["Ga", 0.5, 0.5, 0.3753], ["Ga", 0.6667, 0.8333, 0.3753], ["Ga", 0.5, 0.0, 0.3753], ["Ga", 0.6667, 0.3333, 0.3753], ["Ga", 0.8333, 0.6667, 0.3753], ["Ga", 0.8333, 0.1667, 0.3753], ["N", 0.1667, 0.6667, 0.3617], ["N", 0.3333, 1.0, 0.3617], ["N", 0.1667, 0.1667, 0.3617], ["N", 0.3333, 0.5, 0.3617], ["N", 0.5, 0.8333, 0.3617], ["N", 0.5, 0.3333, 0.3617], ["N", 0.6667, 0.6667, 0.3617], ["N", 0.8333, 1.0, 0.3617], ["N", 0.6667, 0.1667, 0.3617], ["N", 0.8333, 0.5, 0.3617], ["N", 0.0, 0.8333, 0.3617], ["N", 1.0, 0.3333, 0.3617], ["H", 0.3333, 1.0, 0.34], ["H", 0.1667, 0.1667, 0.34], ["H", 0.3333, 0.5, 0.34], ["H", 0.5, 0.8333, 0.34], ["H", 0.6667, 0.6667, 0.34], ["H", 0.6667, 0.1667, 0.34], ["H", 0.8333, 0.5, 0.34], ["H", 0.0, 0.8333, 0.34], ["H", 1.0, 0.3333, 0.34], ["Ga", 0.9999, 0.4932, 0.0003], ["Ga", 0.1758, 0.8286, 0.9987], ["Ga", 0.9943, 0.9948, 0.0001], ["Ga", 0.169, 0.3283, 0.0016], ["Ga", 0.3344, 0.6633, 0.9995], ["Ga", 0.3306, 0.1624, 0.9997], ["Ga", 0.503, 0.4979, 0.0004], ["Ga", 0.6638, 0.8291, 0.0013], ["Ga", 0.5051, 0.002, 0.9983], ["Ga", 0.6703, 0.3319, 0.9993], ["Ga", 0.8397, 0.6671, 0.0022], ["Ga", 0.8394, 0.1636, 0.0031], ["N", 0.1675, 0.6614, 0.0135], ["N", 0.3382, 0.0001, 0.0127], ["N", 0.1638, 0.1595, 0.0139], ["N", 0.338, 0.4992, 0.0137], ["N", 0.4968, 0.8323, 0.0131], ["N", 0.5008, 0.329, 0.0127], ["N", 0.6683, 0.6631, 0.014], ["N", 0.8307, 0.9933, 0.0153], ["N", 0.6697, 0.1665, 0.0134], ["N", 0.835, 0.4964, 0.0139], ["N", 0.0089, 0.8338, 0.013], ["N", 0.0047, 0.3305, 0.0152], ["Ga", 0.1668, 0.6663, 0.0549], ["Ga", 0.3341, 1.0, 0.0545], ["Ga", 0.1662, 0.1654, 0.0552], ["Ga", 0.3342, 0.5005, 0.0552], ["Ga", 0.4992, 0.8335, 0.0548], ["Ga", 0.5002, 0.3326, 0.0548], ["Ga", 0.6666, 0.6661, 0.0554], ["Ga", 0.8333, 0.9989, 0.056], ["Ga", 0.6663, 0.1665, 0.055], ["Ga", 0.8335, 0.4989, 0.0553], ["Ga", 0.0022, 0.8341, 0.0548], ["Ga", 0.001, 0.3335, 0.0559], ["N", 0.0, 0.5, 0.0688], ["N", 0.1667, 0.8333, 0.0688], ["N", 0.0, 0.0, 0.0688], ["N", 0.1667, 0.3333, 0.0688], ["N", 0.3333, 0.6667, 0.0688], ["N", 0.3333, 0.1667, 0.0688], ["N", 0.5, 0.5, 0.0688], ["N", 0.6667, 0.8333, 0.0688], ["N", 0.5, 0.0, 0.0688], ["N", 0.6667, 0.3333, 0.0688], ["N", 0.8333, 0.6667, 0.0688], ["N", 0.8333, 0.1667, 0.0688], ["Ga", 0.0, 0.5, 0.1103], ["Ga", 0.1667, 0.8333, 0.1103], ["Ga", 0.0, 0.0, 0.1103], ["Ga", 0.1667, 0.3333, 0.1103], ["Ga", 0.3333, 0.6667, 0.1103], ["Ga", 0.3333, 0.1667, 0.1103], ["Ga", 0.5, 0.5, 0.1103], ["Ga", 0.6667, 0.8333, 0.1103], ["Ga", 0.5, 0.0, 0.1103], ["Ga", 0.6667, 0.3333, 0.1103], ["Ga", 0.8333, 0.6667, 0.1103], ["Ga", 0.8333, 0.1667, 0.1103], ["N", 0.1667, 0.6667, 0.1239], ["N", 0.3333, 1.0, 0.1239], ["N", 0.1667, 0.1667, 0.1239], ["N", 0.3333, 0.5, 0.1239], ["N", 0.5, 0.8333, 0.1239], ["N", 0.5, 0.3333, 0.1239], ["N", 0.6667, 0.6667, 0.1239], ["N", 0.8333, 1.0, 0.1239], ["N", 0.6667, 0.1667, 0.1239], ["N", 0.8333, 0.5, 0.1239], ["N", 0.0, 0.8333, 0.1239], ["N", 1.0, 0.3333, 0.1239], ["Ga", 0.1667, 0.6667, 0.1655], ["Ga", 0.3333, 1.0, 0.1655], ["Ga", 0.1667, 0.1667, 0.1655], ["Ga", 0.3333, 0.5, 0.1655], ["Ga", 0.5, 0.8333, 0.1655], ["Ga", 0.5, 0.3333, 0.1655], ["Ga", 0.6667, 0.6667, 0.1655], ["Ga", 0.8333, 1.0, 0.1655], ["Ga", 0.6667, 0.1667, 0.1655], ["Ga", 0.8333, 0.5, 0.1655], ["Ga", 0.0, 0.8333, 0.1655], ["Ga", 1.0, 0.3333, 0.1655], ["N", 0.0, 0.5, 0.1791], ["N", 0.1667, 0.8333, 0.1791], ["N", 0.0, 0.0, 0.1791], ["N", 0.1667, 0.3333, 0.1791], ["N", 0.3333, 0.6667, 0.1791], ["N", 0.3333, 0.1667, 0.1791], ["N", 0.5, 0.5, 0.1791], ["N", 0.6667, 0.8333, 0.1791], ["N", 0.5, 0.0, 0.1791], ["N", 0.6667, 0.3333, 0.1791], ["N", 0.8333, 0.6667, 0.1791], ["N", 0.8333, 0.1667, 0.1791], ["Ga", 0.0, 0.5, 0.2206], ["Ga", 0.1667, 0.8333, 0.2206], ["Ga", 0.0, 0.0, 0.2206], ["Ga", 0.1667, 0.3333, 0.2206], ["Ga", 0.3333, 0.6667, 0.2206], ["Ga", 0.3333, 0.1667, 0.2206], ["Ga", 0.5, 0.5, 0.2206], ["Ga", 0.6667, 0.8333, 0.2206], ["Ga", 0.5, 0.0, 0.2206], ["Ga", 0.6667, 0.3333, 0.2206], ["Ga", 0.8333, 0.6667, 0.2206], ["Ga", 0.8333, 0.1667, 0.2206], ["N", 0.1667, 0.6667, 0.2342], ["N", 0.3333, 1.0, 0.2342], ["N", 0.1667, 0.1667, 0.2342], ["N", 0.3333, 0.5, 0.2342], ["N", 0.5, 0.8333, 0.2342], ["N", 0.5, 0.3333, 0.2342], ["N", 0.6667, 0.6667, 0.2342], ["N", 0.8333, 1.0, 0.2342], ["N", 0.6667, 0.1667, 0.2342], ["N", 0.8333, 0.5, 0.2342], ["N", 0.0, 0.8333, 0.2342], ["N", 1.0, 0.3333, 0.2342], ["H", 0.3333, 1.0, 0.2559], ["H", 0.1667, 0.1667, 0.2559], ["H", 0.3333, 0.5, 0.2559], ["H", 0.5, 0.8333, 0.2559], ["H", 0.6667, 0.6667, 0.2559], ["H", 0.6667, 0.1667, 0.2559], ["H", 0.8333, 0.5, 0.2559], ["H", 0.0, 0.8333, 0.2559], ["H", 1.0, 0.3333, 0.2559], ["O", 0.0298, 0.0371, 0.636], ["Hf", 0.3289, 0.8515, 0.6983], ["O", 0.251, 0.3976, 0.9107], ["O", 0.3936, 0.3589, 0.7628], ["O", 0.8129, 0.532, 0.9063], ["O", 0.5818, 0.3321, 0.7941], ["Hf", 0.014, 0.1876, 0.6611], ["O", 0.4486, 0.2914, 0.9044], ["O", 0.8767, 0.8638, 0.8554], ["O", 0.8484, 0.1581, 0.9644], ["Hf", 0.9547, 0.4286, 0.8206], ["Hf", 0.0236, 0.2016, 0.7928], ["O", 0.8342, 0.2934, 0.9071], ["O", 0.2783, 0.5227, 0.7377], ["O", 0.6614, 0.9136, 0.8511], ["Hf", 0.6881, 0.7574, 0.8339], ["Hf", 0.668, 0.9935, 0.6616], ["O", 0.6617, 0.341, 0.6332], ["Hf", 0.1643, 0.4817, 0.9415], ["O", 0.1453, 0.1415, 0.6851], ["Hf", 0.9536, 0.4834, 0.8885], ["O", 0.6572, 0.1695, 0.6828], ["O", 0.7158, 0.0104, 0.9154], ["O", 0.1389, 0.8339, 0.634], ["O", 0.0287, 0.8061, 0.8232], ["O", 0.3432, 0.6714, 0.6324], ["O", 0.5319, 0.6634, 0.7639], ["O", 0.6741, 0.597, 0.8583], ["O", 0.548, 0.3385, 0.6854], ["O", 0.9645, 0.9076, 0.7325], ["Hf", 0.8471, 0.715, 0.8856], ["O", 0.8004, 0.4045, 0.8516], ["O", 0.333, 0.146, 0.6346], ["O", 0.2151, 0.8882, 0.7264], ["O", 0.2477, 0.3568, 0.8098], ["O", 0.6668, 0.5906, 0.8037], ["O", 0.5332, 0.0253, 0.9584], ["Hf", 0.1781, 0.7682, 0.8426], ["O", 0.3055, 0.1618, 0.9602], ["Hf", 0.6562, 0.4369, 0.8309], ["Hf", 0.3919, 0.1334, 0.8735], ["O", 0.8562, 0.5534, 0.6909], ["O", 0.0166, 0.6878, 0.8728], ["O", 0.3812, 0.5585, 0.686], ["Hf", 0.6622, 0.8718, 0.7758], ["O", 0.6851, 0.3383, 0.9586], ["La", 0.3072, 0.5719, 0.7881], ["O", 0.3469, 0.0176, 0.6788], ["O", 0.8132, 0.6439, 0.7512], ["O", 0.0101, 0.3723, 0.8612], ["Hf", 0.7287, 0.3539, 0.7042], ["Hf", 0.8967, 0.7143, 0.7905], ["O", 0.006, 0.465, 0.9624], ["Hf", 0.5169, 0.1903, 0.6557], ["La", 0.7978, 0.1432, 0.8655], ["Hf", 0.2874, 0.8889, 0.7666], ["O", 0.5813, 0.9863, 0.7907], ["O", 0.3903, 0.8113, 0.7413], ["Hf", 0.9024, 0.0368, 0.7286], ["O", 0.1568, 0.3486, 0.6361], ["Hf", 0.0543, 0.4143, 0.7332], ["O", 0.5102, 0.8489, 0.69], ["O", 0.1977, 0.338, 0.9629], ["Hf", 0.9937, 0.6578, 0.657], ["La", 0.3969, 0.8442, 0.9268], ["O", 0.6845, 0.8788, 0.7335], ["Hf", 0.7903, 0.8935, 0.9349], ["La", 0.2185, 0.3501, 0.8614], ["La", 0.6851, 0.2124, 0.7721], ["La", 0.1426, 0.9581, 0.9347], ["Hf", 0.4934, 0.913, 0.8327], ["O", 0.1416, 0.0919, 0.7993], ["O", 0.8096, 0.8481, 0.7991], ["O", 0.559, 0.5552, 0.7192], ["O", 0.3112, 0.8211, 0.8056], ["O", 0.8413, 0.1493, 0.637], ["O", 0.9609, 0.9737, 0.9613], ["O", 0.4747, 0.4758, 0.6333], ["O", 0.2171, 0.8355, 0.9599], ["O", 0.3352, 0.993, 0.9051], ["O", 0.1954, 0.1352, 0.8723], ["Hf", 0.9987, 0.7425, 0.7255], ["O", 0.1838, 0.6769, 0.6807], ["O", 0.7001, 0.6889, 0.9166], ["O", 0.1474, 0.5828, 0.8268], ["O", 0.8474, 0.2248, 0.8121], ["O", 0.857, 0.5199, 0.8026], ["O", 0.0497, 0.3979, 0.7809], ["O", 0.4461, 0.2984, 0.8397], ["O", 0.8489, 0.0554, 0.6878], ["O", 0.0759, 0.2242, 0.7442], ["O", 0.5504, 0.097, 0.855], ["O", 0.0393, 0.8241, 0.684], ["La", 0.6253, 0.5804, 0.664], ["O", 0.0088, 0.148, 0.8366], ["Hf", 0.1669, 0.0003, 0.6599], ["O", 0.1368, 0.5752, 0.9077], ["Hf", 0.4796, 0.6905, 0.7216], ["O", 0.6381, 0.356, 0.74], ["O", 0.8414, 0.6616, 0.9634], ["O", 0.0851, 0.3614, 0.6911], ["O", 0.6447, 0.8148, 0.9631], ["O", 0.8481, 0.0647, 0.7699], ["Hf", 0.6043, 0.5068, 0.7582], ["Hf", 0.7012, 0.5234, 0.9401], ["Hf", 0.353, 0.3303, 0.9363], ["O", 0.3528, 0.8011, 0.8625], ["O", 0.3815, 0.088, 0.7756], ["O", 0.8387, 0.6575, 0.6352], ["O", 0.8393, 0.2886, 0.7307], ["O", 0.0332, 0.5204, 0.6364], ["O", 0.5114, 0.4761, 0.9595], ["O", 0.3227, 0.6457, 0.9594], ["Hf", 0.0755, 0.0025, 0.8393], ["O", 0.6699, 0.8427, 0.6385], ["O", 0.5369, 0.0262, 0.6355], ["La", 0.3047, 0.334, 0.7136], ["O", 0.0424, 0.5829, 0.7334], ["Hf", 0.3565, 0.2366, 0.7965], ["Hf", 0.2245, 0.5352, 0.659], ["Hf", 0.722, 0.1767, 0.9408], ["O", 0.0758, 0.7862, 0.7695], ["O", 0.9457, 0.8886, 0.9084], ["O", 0.5174, 0.7428, 0.814], ["O", 0.2592, 0.9858, 0.8441]]}, "structure_after_r2scan": {"lattice_angstrom": [[9.567, 5.524, 0.0], [-9.567, 5.524, 0.0], [0.0, 0.0, 47.083]], "sites_fractional": [["Ga", 0.0024, 0.5021, 0.5964], ["Ga", 0.1645, 0.8348, 0.5951], ["Ga", 0.9994, 0.0045, 0.5961], ["Ga", 0.1679, 0.3385, 0.596], ["Ga", 0.3355, 0.671, 0.5942], ["Ga", 0.3329, 0.1688, 0.5948], ["Ga", 0.4943, 0.4971, 0.5952], ["Ga", 0.6653, 0.8342, 0.5986], ["Ga", 0.5024, 0.0025, 0.5958], ["Ga", 0.6676, 0.3378, 0.5948], ["Ga", 0.8321, 0.6684, 0.5954], ["Ga", 0.8318, 0.1672, 0.5969], ["N", 0.1659, 0.6695, 0.5819], ["N", 0.3339, 0.0002, 0.5825], ["N", 0.1668, 0.171, 0.5825], ["N", 0.3307, 0.5014, 0.5813], ["N", 0.5038, 0.8379, 0.5823], ["N", 0.4985, 0.3331, 0.5812], ["N", 0.6643, 0.6681, 0.5832], ["N", 0.8315, 0.0002, 0.5832], ["N", 0.6687, 0.1697, 0.5823], ["N", 0.8368, 0.5035, 0.5823], ["N", 0.998, 0.8377, 0.5822], ["N", 0.9982, 0.3338, 0.583], ["Ga", 0.1663, 0.6669, 0.5407], ["Ga", 0.3338, 0.9998, 0.5409], ["Ga", 0.1667, 0.1675, 0.5409], ["Ga", 0.3328, 0.4997, 0.5405], ["Ga", 0.5014, 0.8343, 0.541], ["Ga", 0.4998, 0.3333, 0.5404], ["Ga", 0.6663, 0.6675, 0.5414], ["Ga", 0.8326, 0.9996, 0.5415], ["Ga", 0.6673, 0.1671, 0.541], ["Ga", 0.8342, 0.5005, 0.5409], ["Ga", 0.9995, 0.8341, 0.5408], ["Ga", 0.9995, 0.3333, 0.5412], ["N", 0.0, 0.5, 0.5272], ["N", 0.1667, 0.8333, 0.5272], ["N", 0.0, 0.0, 0.5272], ["N", 0.1667, 0.3333, 0.5272], ["N", 0.3333, 0.6667, 0.5272], ["N", 0.3333, 0.1667, 0.5272], ["N", 0.5, 0.5, 0.5272], ["N", 0.6667, 0.8333, 0.5272], ["N", 0.5, 0.0, 0.5272], ["N", 0.6667, 0.3333, 0.5272], ["N", 0.8333, 0.6667, 0.5272], ["N", 0.8333, 0.1667, 0.5272], ["Ga", 0.0, 0.5, 0.4856], ["Ga", 0.1667, 0.8333, 0.4856], ["Ga", 0.0, 0.0, 0.4856], ["Ga", 0.1667, 0.3333, 0.4856], ["Ga", 0.3333, 0.6667, 0.4856], ["Ga", 0.3333, 0.1667, 0.4856], ["Ga", 0.5, 0.5, 0.4856], ["Ga", 0.6667, 0.8333, 0.4856], ["Ga", 0.5, 0.0, 0.4856], ["Ga", 0.6667, 0.3333, 0.4856], ["Ga", 0.8333, 0.6667, 0.4856], ["Ga", 0.8333, 0.1667, 0.4856], ["N", 0.1667, 0.6667, 0.472], ["N", 0.3333, 1.0, 0.472], ["N", 0.1667, 0.1667, 0.472], ["N", 0.3333, 0.5, 0.472], ["N", 0.5, 0.8333, 0.472], ["N", 0.5, 0.3333, 0.472], ["N", 0.6667, 0.6667, 0.472], ["N", 0.8333, 1.0, 0.472], ["N", 0.6667, 0.1667, 0.472], ["N", 0.8333, 0.5, 0.472], ["N", 0.0, 0.8333, 0.472], ["N", 1.0, 0.3333, 0.472], ["Ga", 0.1667, 0.6667, 0.4304], ["Ga", 0.3333, 1.0, 0.4304], ["Ga", 0.1667, 0.1667, 0.4304], ["Ga", 0.3333, 0.5, 0.4304], ["Ga", 0.5, 0.8333, 0.4304], ["Ga", 0.5, 0.3333, 0.4304], ["Ga", 0.6667, 0.6667, 0.4304], ["Ga", 0.8333, 1.0, 0.4304], ["Ga", 0.6667, 0.1667, 0.4304], ["Ga", 0.8333, 0.5, 0.4304], ["Ga", 0.0, 0.8333, 0.4304], ["Ga", 1.0, 0.3333, 0.4304], ["N", 0.0, 0.5, 0.4168], ["N", 0.1667, 0.8333, 0.4168], ["N", 0.0, 0.0, 0.4168], ["N", 0.1667, 0.3333, 0.4168], ["N", 0.3333, 0.6667, 0.4168], ["N", 0.3333, 0.1667, 0.4168], ["N", 0.5, 0.5, 0.4168], ["N", 0.6667, 0.8333, 0.4168], ["N", 0.5, 0.0, 0.4168], ["N", 0.6667, 0.3333, 0.4168], ["N", 0.8333, 0.6667, 0.4168], ["N", 0.8333, 0.1667, 0.4168], ["Ga", 0.0, 0.5, 0.3753], ["Ga", 0.1667, 0.8333, 0.3753], ["Ga", 0.0, 0.0, 0.3753], ["Ga", 0.1667, 0.3333, 0.3753], ["Ga", 0.3333, 0.6667, 0.3753], ["Ga", 0.3333, 0.1667, 0.3753], ["Ga", 0.5, 0.5, 0.3753], ["Ga", 0.6667, 0.8333, 0.3753], ["Ga", 0.5, 0.0, 0.3753], ["Ga", 0.6667, 0.3333, 0.3753], ["Ga", 0.8333, 0.6667, 0.3753], ["Ga", 0.8333, 0.1667, 0.3753], ["N", 0.1667, 0.6667, 0.3617], ["N", 0.3333, 1.0, 0.3617], ["N", 0.1667, 0.1667, 0.3617], ["N", 0.3333, 0.5, 0.3617], ["N", 0.5, 0.8333, 0.3617], ["N", 0.5, 0.3333, 0.3617], ["N", 0.6667, 0.6667, 0.3617], ["N", 0.8333, 1.0, 0.3617], ["N", 0.6667, 0.1667, 0.3617], ["N", 0.8333, 0.5, 0.3617], ["N", 0.0, 0.8333, 0.3617], ["N", 1.0, 0.3333, 0.3617], ["H", 0.3333, 1.0, 0.34], ["H", 0.1667, 0.1667, 0.34], ["H", 0.3333, 0.5, 0.34], ["H", 0.5, 0.8333, 0.34], ["H", 0.6667, 0.6667, 0.34], ["H", 0.6667, 0.1667, 0.34], ["H", 0.8333, 0.5, 0.34], ["H", 0.0, 0.8333, 0.34], ["H", 1.0, 0.3333, 0.34], ["Ga", 0.9981, 0.4943, 0.0002], ["Ga", 0.1731, 0.8299, 0.9981], ["Ga", 0.9932, 0.996, 0.9999], ["Ga", 0.1674, 0.3296, 0.0016], ["Ga", 0.3332, 0.6649, 0.9993], ["Ga", 0.3292, 0.1635, 0.9993], ["Ga", 0.5015, 0.4991, 0.0005], ["Ga", 0.6625, 0.8302, 0.0013], ["Ga", 0.5032, 0.0029, 0.9983], ["Ga", 0.6687, 0.3331, 0.9992], ["Ga", 0.8388, 0.6682, 0.0022], ["Ga", 0.838, 0.1642, 0.0025], ["N", 0.1662, 0.6629, 0.0132], ["N", 0.3363, 0.0009, 0.0125], ["N", 0.1629, 0.161, 0.0138], ["N", 0.3368, 0.5007, 0.0136], ["N", 0.4957, 0.8335, 0.0132], ["N", 0.4993, 0.3301, 0.0127], ["N", 0.6672, 0.6641, 0.014], ["N", 0.8298, 0.9945, 0.0151], ["N", 0.669, 0.1676, 0.0133], ["N", 0.8335, 0.4972, 0.014], ["N", 0.0076, 0.8352, 0.0131], ["N", 0.0028, 0.3311, 0.015], ["Ga", 0.1666, 0.6665, 0.0547], ["Ga", 0.3338, 0.0, 0.0543], ["Ga", 0.166, 0.1656, 0.0551], ["Ga", 0.334, 0.5008, 0.0551], ["Ga", 0.4989, 0.8337, 0.0548], ["Ga", 0.4999, 0.3326, 0.0547], ["Ga", 0.6665, 0.6663, 0.0554], ["Ga", 0.8332, 0.9992, 0.0558], ["Ga", 0.6663, 0.1667, 0.0549], ["Ga", 0.8334, 0.4991, 0.0552], ["Ga", 0.0022, 0.8344, 0.0548], ["Ga", 0.0006, 0.3335, 0.0557], ["N", 0.0, 0.5, 0.0688], ["N", 0.1667, 0.8333, 0.0688], ["N", 0.0, 0.0, 0.0688], ["N", 0.1667, 0.3333, 0.0688], ["N", 0.3333, 0.6667, 0.0688], ["N", 0.3333, 0.1667, 0.0688], ["N", 0.5, 0.5, 0.0688], ["N", 0.6667, 0.8333, 0.0688], ["N", 0.5, 0.0, 0.0688], ["N", 0.6667, 0.3333, 0.0688], ["N", 0.8333, 0.6667, 0.0688], ["N", 0.8333, 0.1667, 0.0688], ["Ga", 0.0, 0.5, 0.1103], ["Ga", 0.1667, 0.8333, 0.1103], ["Ga", 0.0, 0.0, 0.1103], ["Ga", 0.1667, 0.3333, 0.1103], ["Ga", 0.3333, 0.6667, 0.1103], ["Ga", 0.3333, 0.1667, 0.1103], ["Ga", 0.5, 0.5, 0.1103], ["Ga", 0.6667, 0.8333, 0.1103], ["Ga", 0.5, 0.0, 0.1103], ["Ga", 0.6667, 0.3333, 0.1103], ["Ga", 0.8333, 0.6667, 0.1103], ["Ga", 0.8333, 0.1667, 0.1103], ["N", 0.1667, 0.6667, 0.1239], ["N", 0.3333, 1.0, 0.1239], ["N", 0.1667, 0.1667, 0.1239], ["N", 0.3333, 0.5, 0.1239], ["N", 0.5, 0.8333, 0.1239], ["N", 0.5, 0.3333, 0.1239], ["N", 0.6667, 0.6667, 0.1239], ["N", 0.8333, 1.0, 0.1239], ["N", 0.6667, 0.1667, 0.1239], ["N", 0.8333, 0.5, 0.1239], ["N", 0.0, 0.8333, 0.1239], ["N", 1.0, 0.3333, 0.1239], ["Ga", 0.1667, 0.6667, 0.1655], ["Ga", 0.3333, 1.0, 0.1655], ["Ga", 0.1667, 0.1667, 0.1655], ["Ga", 0.3333, 0.5, 0.1655], ["Ga", 0.5, 0.8333, 0.1655], ["Ga", 0.5, 0.3333, 0.1655], ["Ga", 0.6667, 0.6667, 0.1655], ["Ga", 0.8333, 1.0, 0.1655], ["Ga", 0.6667, 0.1667, 0.1655], ["Ga", 0.8333, 0.5, 0.1655], ["Ga", 0.0, 0.8333, 0.1655], ["Ga", 1.0, 0.3333, 0.1655], ["N", 0.0, 0.5, 0.1791], ["N", 0.1667, 0.8333, 0.1791], ["N", 0.0, 0.0, 0.1791], ["N", 0.1667, 0.3333, 0.1791], ["N", 0.3333, 0.6667, 0.1791], ["N", 0.3333, 0.1667, 0.1791], ["N", 0.5, 0.5, 0.1791], ["N", 0.6667, 0.8333, 0.1791], ["N", 0.5, 0.0, 0.1791], ["N", 0.6667, 0.3333, 0.1791], ["N", 0.8333, 0.6667, 0.1791], ["N", 0.8333, 0.1667, 0.1791], ["Ga", 0.0, 0.5, 0.2206], ["Ga", 0.1667, 0.8333, 0.2206], ["Ga", 0.0, 0.0, 0.2206], ["Ga", 0.1667, 0.3333, 0.2206], ["Ga", 0.3333, 0.6667, 0.2206], ["Ga", 0.3333, 0.1667, 0.2206], ["Ga", 0.5, 0.5, 0.2206], ["Ga", 0.6667, 0.8333, 0.2206], ["Ga", 0.5, 0.0, 0.2206], ["Ga", 0.6667, 0.3333, 0.2206], ["Ga", 0.8333, 0.6667, 0.2206], ["Ga", 0.8333, 0.1667, 0.2206], ["N", 0.1667, 0.6667, 0.2342], ["N", 0.3333, 1.0, 0.2342], ["N", 0.1667, 0.1667, 0.2342], ["N", 0.3333, 0.5, 0.2342], ["N", 0.5, 0.8333, 0.2342], ["N", 0.5, 0.3333, 0.2342], ["N", 0.6667, 0.6667, 0.2342], ["N", 0.8333, 1.0, 0.2342], ["N", 0.6667, 0.1667, 0.2342], ["N", 0.8333, 0.5, 0.2342], ["N", 0.0, 0.8333, 0.2342], ["N", 1.0, 0.3333, 0.2342], ["H", 0.3333, 1.0, 0.2559], ["H", 0.1667, 0.1667, 0.2559], ["H", 0.3333, 0.5, 0.2559], ["H", 0.5, 0.8333, 0.2559], ["H", 0.6667, 0.6667, 0.2559], ["H", 0.6667, 0.1667, 0.2559], ["H", 0.8333, 0.5, 0.2559], ["H", 0.0, 0.8333, 0.2559], ["H", 1.0, 0.3333, 0.2559], ["O", 0.0226, 0.038, 0.6357], ["Hf", 0.3182, 0.8522, 0.6985], ["O", 0.2451, 0.4018, 0.9108], ["O", 0.384, 0.3627, 0.7634], ["O", 0.8018, 0.533, 0.9062], ["O", 0.5668, 0.3235, 0.7959], ["Hf", 0.0062, 0.1882, 0.661], ["O", 0.4363, 0.2918, 0.9043], ["O", 0.8629, 0.8643, 0.8554], ["O", 0.8423, 0.1549, 0.9636], ["Hf", 0.9435, 0.4343, 0.8209], ["Hf", 0.0124, 0.2065, 0.793], ["O", 0.825, 0.295, 0.9071], ["O", 0.2648, 0.5256, 0.7376], ["O", 0.6504, 0.9187, 0.8504], ["Hf", 0.6755, 0.7597, 0.834], ["Hf", 0.6594, 0.9931, 0.6616], ["O", 0.6513, 0.3388, 0.6331], ["Hf", 0.1602, 0.4865, 0.9414], ["O", 0.1394, 0.144, 0.6847], ["Hf", 0.9451, 0.4872, 0.8891], ["O", 0.6473, 0.1694, 0.6828], ["O", 0.7018, 0.0096, 0.9151], ["O", 0.1308, 0.8337, 0.634], ["O", 0.0162, 0.8071, 0.8231], ["O", 0.3358, 0.6705, 0.6323], ["O", 0.5211, 0.6667, 0.7635], ["O", 0.6638, 0.6006, 0.8585], ["O", 0.5352, 0.3359, 0.6856], ["O", 0.9502, 0.9108, 0.7323], ["Hf", 0.8363, 0.7171, 0.8857], ["O", 0.7917, 0.411, 0.852], ["O", 0.3245, 0.1435, 0.6341], ["O", 0.2025, 0.889, 0.7263], ["O", 0.2307, 0.36, 0.8098], ["O", 0.6518, 0.5888, 0.8038], ["O", 0.5278, 0.0267, 0.9586], ["Hf", 0.1679, 0.7726, 0.8428], ["O", 0.3018, 0.1653, 0.96], ["Hf", 0.6431, 0.4383, 0.8313], ["Hf", 0.3816, 0.1369, 0.8728], ["O", 0.8374, 0.5486, 0.6891], ["O", 0.0074, 0.692, 0.8733], ["O", 0.371, 0.5587, 0.6861], ["Hf", 0.6503, 0.8754, 0.7758], ["O", 0.6807, 0.3398, 0.9586], ["La", 0.2945, 0.5753, 0.7881], ["O", 0.3372, 0.0176, 0.6789], ["O", 0.8017, 0.6492, 0.7512], ["O", 0.0021, 0.3799, 0.8611], ["Hf", 0.7157, 0.353, 0.7043], ["Hf", 0.884, 0.715, 0.7906], ["O", 0.9996, 0.4647, 0.9622], ["Hf", 0.5071, 0.1887, 0.6557], ["La", 0.7869, 0.1479, 0.8651], ["Hf", 0.2745, 0.8916, 0.7664], ["O", 0.5676, 0.9901, 0.79], ["O", 0.3767, 0.8118, 0.7412], ["Hf", 0.8884, 0.0405, 0.7288], ["O", 0.1496, 0.3492, 0.6359], ["Hf", 0.0418, 0.4159, 0.733], ["O", 0.4998, 0.8505, 0.6898], ["O", 0.1924, 0.342, 0.9629], ["Hf", 0.9846, 0.6568, 0.657], ["La", 0.3922, 0.847, 0.9262], ["O", 0.6726, 0.8842, 0.7336], ["Hf", 0.7869, 0.9007, 0.935], ["La", 0.2057, 0.3472, 0.8618], ["La", 0.6798, 0.2187, 0.7724], ["La", 0.1385, 0.9633, 0.9335], ["Hf", 0.4825, 0.9178, 0.8322], ["O", 0.129, 0.0958, 0.7999], ["O", 0.7959, 0.8474, 0.7991], ["O", 0.5492, 0.558, 0.719], ["O", 0.2995, 0.8267, 0.8056], ["O", 0.8342, 0.1502, 0.6367], ["O", 0.9592, 0.9762, 0.9612], ["O", 0.4709, 0.478, 0.6331], ["O", 0.2081, 0.8381, 0.9592], ["O", 0.3304, 0.9954, 0.9041], ["O", 0.1815, 0.1324, 0.873], ["Hf", 0.9877, 0.7473, 0.7257], ["O", 0.1765, 0.6789, 0.6802], ["O", 0.6954, 0.6937, 0.9176], ["O", 0.1354, 0.5893, 0.826], ["O", 0.8386, 0.2303, 0.8125], ["O", 0.8407, 0.519, 0.8023], ["O", 0.0349, 0.4019, 0.7802], ["O", 0.4299, 0.3042, 0.8404], ["O", 0.8401, 0.0558, 0.6876], ["O", 0.0635, 0.2263, 0.7446], ["O", 0.5396, 0.1038, 0.8537], ["O", 0.0284, 0.8235, 0.6839], ["La", 0.6209, 0.5778, 0.6642], ["O", 0.9939, 0.1478, 0.8372], ["Hf", 0.1578, 0.0002, 0.6598], ["O", 0.1306, 0.579, 0.9078], ["Hf", 0.4667, 0.6921, 0.7214], ["O", 0.631, 0.3617, 0.7406], ["O", 0.8412, 0.6619, 0.9634], ["O", 0.0765, 0.362, 0.691], ["O", 0.6429, 0.818, 0.9632], ["O", 0.8352, 0.067, 0.7705], ["Hf", 0.5933, 0.5123, 0.7578], ["Hf", 0.6974, 0.527, 0.9407], ["Hf", 0.3475, 0.3347, 0.9367], ["O", 0.3439, 0.8069, 0.8623], ["O", 0.3628, 0.0898, 0.7746], ["O", 0.8325, 0.6583, 0.6347], ["O", 0.8275, 0.2859, 0.7302], ["O", 0.0259, 0.5213, 0.6362], ["O", 0.5074, 0.479, 0.9596], ["O", 0.3192, 0.6506, 0.9592], ["Hf", 0.0613, 0.0035, 0.8395], ["O", 0.6641, 0.8447, 0.6383], ["O", 0.5294, 0.0262, 0.6353], ["La", 0.2926, 0.3367, 0.7138], ["O", 0.0233, 0.5809, 0.7317], ["Hf", 0.3455, 0.238, 0.7965], ["Hf", 0.216, 0.5359, 0.6589], ["Hf", 0.7155, 0.1774, 0.9407], ["O", 0.0631, 0.7851, 0.7694], ["O", 0.9385, 0.8944, 0.9078], ["O", 0.5057, 0.7468, 0.8136], ["O", 0.2475, 0.9895, 0.8437]]}, "definitions": "The barrier for holes is the channel's valence edge less the insulator's, and that for electrons is the insulator's conduction edge less the channel's. By our own rule, the glass's valence edge passes over one filled level for every 20 anions, which in oxides usually puts it 0.2 to 0.7 eV under the highest, and with nitrogen can put it further. Its conduction edge passes over up to as many empty levels that are spread over fewer than ten atoms.", "run_times": ["r²SCAN and HSE06 on the channel's crystal (4 atoms): 11 s on 16 vCPUs (Intel Xeon).", "melt, quench and vibrations of the glass with PET-MAD, 6 runs (87 atoms): 775 to 842 s each on 4 vCPUs (Intel Xeon).", "r²SCAN relaxation of the glass in the DFT code, 6 runs (87 atoms): 113 to 552 s each on 16 vCPUs (AMD EPYC, Intel Xeon).", "levels of the glass in the DFT code, once with HSE06 and twice with dielectric-dependent PBE0, 6 runs (87 atoms): 281 to 565 s each on 16 vCPUs (AMD EPYC).", "melt and quench of the insulator on the channel with PET-MAD, 10 runs (293 atoms): 813 to 1,729 s each on 16 vCPUs (AMD EPYC, Intel Xeon).", "r²SCAN relaxation of the stack in the DFT code, 10 runs (383 atoms): 530 to 1,262 s each on 16 vCPUs (AMD EPYC, Intel Xeon)."]}